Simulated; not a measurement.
{"formula": "NaCu2CmF8", "space_group": "I422", "property": "Bader charges", "method": {"name": "r²SCAN+U (U = 3 eV on Cu), with Bader's analysis of the density", "program": "our DFT code", "known_error": "In our tests on over 100 crystals, our DFT code's and VASP's mean charges of an element differed by 0.01 e in the median, and by about 0.3 e at most, in perchlorates, where our DFT code's match a calculation with all the electrons."}, "notes": ["A Bader charge is not an oxidation state: in a salt it's usually smaller, and in an alloy it also counts how the atoms share the space.", "Our own script averages the atoms' charges, and gives any maximum of the density on a bond between two like atoms of a non-metal or metalloid to those atoms.", "The values leave out spin–orbit coupling.", "The remaining notes are on the crystal's structure and ground state.", "Nearly all the compounds of Cm from which the hull is built are copies of like elements' compounds, so a missing competing phase is likelier than usual.", "In our tests on five chlorides and bromides, the gap in r²SCAN with a U was up to 1.5 eV too narrow. We have tested no fluoride, whose gap may be several eV too narrow.", "With spin–orbit coupling a gap in r²SCAN+U is usually too narrow, so it needn't be nearer the real one than the gap without.", "r²SCAN+U can choose the wrong magnetic order, or give one to a crystal that really has none."], "values": {"mean_charges_e": {"Na": 0.92, "Cu": 1.41, "Cm": 2.36, "F": -0.76}, "mean_basin_volumes_Å3": {"Na": 8.1, "Cu": 10.2, "Cm": 16.2, "F": 13.7}}, "structure": {"cell": {"a": 5.438, "c": 10.458}, "sites": [["Na", "2a", 0, 0, 0], ["Cu", "4d", 0, 0.5, 0.25], ["Cm", "2b", 0, 0, 0.5], ["F", "16k", 0.1734, 0.3185, 0.6241]], "relaxed_in": "r²SCAN+U (U = 3 eV on Cu)", "starting_structure": "a calculated one, made by putting other elements into a structure from the Materials Project or the Crystallography Open Database, with its cell estimated from like compounds, by learned potentials and a fit to DFT's volumes"}, "ground_state": {"method": "r²SCAN+U", "program": "our DFT code", "energy_above_hull_meV_per_atom": 1, "magnetic_order": "ferrimagnetic"}, "run_times": {"this_property": ["Our DFT code, r²SCAN+U single point with Bader charges (12 atoms, 256 k-points, spin-polarised): 1.8 min on 4 vCPUs (Intel Xeon)."]}}